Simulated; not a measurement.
{"formula": "La2TeS2", "space_group": "P-3m1", "property": "large polarons", "method": {"name": "r²SCAN+rVV10, by Fröhlich's model and Feynman's solution of it, from the band masses, the Born charges and the vibrations at Γ, with the response to a field in r²SCAN", "program": "dft", "known_error": "In our tests on six simple semiconductors and halides, the electrons' coupling lay within 20% of the value that follows from measurements in five (listed by Devreese, arXiv:cond-mat/0004497) and was half of it in CuCl (whose measured phonon we took from memory), and holes, edges of d or f bands and compounds of Pb, Bi or Po weren't tested."}, "notes": ["Spin–orbit coupling is left out. Where an edge is made of the levels of Te, other than s levels, it can change that carrier's mass severalfold, and the other values change with the mass.", "Masses are in electron masses, at the polar phonons' energy from each band edge, and α is the Fröhlich coupling. The model leaves out short-range forces, which can trap a carrier whatever its α.", "The remaining notes are on the crystal's structure and ground state.", "The gap in r²SCAN+rVV10 is typically 20 to 30% too narrow, by our tests."], "structure": {"cell": {"a": 4.72, "c": 7.802}, "sites": [["La", "2d", "1/3", "2/3", 0.2658], ["Te", "1a", 0, 0, 0], ["S", "2d", "1/3", "2/3", 0.6365]], "relaxed_in": "r²SCAN+rVV10", "starting_structure": "a guess, made by putting other elements into another crystal's structure, and relaxing or resizing it with learned potentials"}, "values": {"electron_frohlich_coupling": 1.43, "electron_polaron_binding_meV": 42, "electron_polaron_mass_m_e": 0.83, "hole_frohlich_coupling": 1.36, "hole_polaron_binding_meV": 40, "hole_polaron_mass_m_e": 0.73, "mean_longitudinal_polar_phonon_meV": 29}, "ground_state": {"method": "r²SCAN+rVV10", "program": "dft", "energy_above_hull_meV_per_atom": 0, "magnetic_order": "none"}, "notes_on_the_results": {"notes": ["ε∞ is 6.73 and ε₀ is 14.8, and 1/ε∞ − 1/ε₀, as a mean over directions, is 0.0811. The longitudinal polar modes that screen most lie between 14 and 37 meV.", "Electrons, at K: the conductivity mass is 0.63, and α uses ⟨√m⟩² = 0.64. Summed over the polar modes, α is 1.43, and with a mean phonon of 29 meV the length √(ħ/2mω) is 14.3 Å. The polaron is bound by 42.4 meV, and its mass is 0.83.", "Holes, at Γ: the conductivity mass is 0.56, and α uses ⟨√m⟩² = 0.58. Summed over the polar modes, α is 1.36, and with a mean phonon of 29 meV the length √(ħ/2mω) is 15.1 Å. The polaron is bound by 40.2 meV, and its mass is 0.73."]}, "run_times": {"this_property": ["r²SCAN+rVV10 finite-difference Γ-point phonons with their ground state (5 atoms, 144 k-points): 15 s on 16 vCPUs (AMD EPYC).", "r²SCAN DFPT permittivity and Born charges with their ground state (5 atoms, 144 k-points, further k-points of its own for the field's response): 34 s on 4 vCPUs (AMD EPYC).", "r²SCAN+rVV10 single point with band energies, 3 runs (5 atoms, 75 k-points): from 8 s (bands at 70 k-points) to 8 s (bands at 7 k-points) on 4 vCPUs (AMD EPYC), summing to 24 s.", "Together these used 7.9 vCPU-minutes."]}}